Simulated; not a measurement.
{"formula": "Cs2AgCl7", "space_group": "I4/mmm", "property": "refractive index and optical absorption", "method": {"name": "r²SCAN+rVV10 by independent particles, moved to HSE06's gap, without excitons, local fields, phonons or spin–orbit coupling", "program": "dft", "known_error": "In our tests on 54 crystals with direct gaps over 1.2 eV, it missed the refractive index measured below the gap by 3% on average, while Abbe numbers were about a quarter too high, and absorption near the edge was often only half the measured."}, "notes": ["Local fields, which are strong in a molecule or a molecular ion, would lower the index most along its bonds, and can halve the birefringence.", "Coordinates of k are in the reciprocal axes of the conventional cell.", "The remaining notes are on the crystal's structure and ground state.", "DFT overbinds the Cl₃⁻ ion. In our test of the free ion, Cl⁻ and Cl₂ bind by 1.07 eV in CCSD(T), but by 1.50 in r²SCAN and 1.29 in HSE06. So a crystal that holds it can seem more stable than it is, by about that difference for each ion. In our tests on three salts of Br₃⁻ and I₃⁻, which are measured from the solid halogens, r²SCAN and HSE06 differed by under 0.1 eV, against 0.6 to 0.7 for those of F₃⁻.", "r²SCAN+rVV10 puts Cu's and Ag's filled d levels too high, so such a compound's gap is typically 1 to 2 eV too narrow, and can close."], "caution": "The crystal's structure or ground state is in some doubt; see the notes after the results.", "structure": {"cell": {"a": 7.58, "c": 10.374}, "sites": [["Cs", "4d", 0, 0.5, 0.25], ["Ag", "2a", 0, 0, 0], ["Cl", "2b", 0, 0, 0.5], ["Cl", "4e", 0, 0, 0.2797], ["Cl", "8h", 0.217, 0.217, 0]], "relaxed_in": "r²SCAN+rVV10", "starting_structure": "a calculated one from the Alexandria database"}, "values": {"refractive_index_at_long_wavelengths": 2.34, "electronic_permittivity": 5.48, "refractive_index_at_589_nm": 3.18, "refractive_index_at_589_nm_by_polarisation": {"across c": 3.51, "along c": 2.51}, "birefringence_at_long_wavelengths": 0.115, "birefringence_at_589_nm": 1.0, "abbe_number": null, "onset_of_direct_absorption_at_1_per_μm_eV": 1.76, "onset_above_band_gap_eV": 0.11, "onset_of_direct_absorption_at_10_per_μm_eV": 1.82, "direct_absorption_at_589_nm_per_μm": 36, "efficiency_of_an_ideal_solar_cell_0.5_μm_thick_by_direct_absorption_percent": 25.7}, "ground_state": {"method": "r²SCAN+rVV10", "program": "dft", "energy_above_hull_meV_per_atom": 12, "magnetic_order": "none"}, "notes_on_the_results": {"notes": ["Every transition is moved up by 0.71 eV, which makes the least direct gap 1.76 eV, as in HSE06. The band gap in HSE06 is 1.65 eV, and without phonons nothing is absorbed between the two.", "The transition across r²SCAN+rVV10's least direct gap, at a point near k = (0.5, 0.5, 0.44), is allowed: its Kane energy 2|p|²/m is 1.64 eV, as a mean over polarisations (2.5 across c and 0.00 along c). That is summed over the 2 transitions within about 0.03 eV of the lowest.", "Some polarisation reaches 1 per μm at 1.76 eV, and at 3.40 eV all of them do, a spread of 1.64 eV. By axis, it is first reached at 1.76 eV across c and 3.40 eV along c.", "Up to 9 eV, the mean ε₂, smoothed by 0.1 eV, has peaks of 9.3 at 2.1 eV, 2.1 at 2.9 eV, 8.3 at 3.9 eV and 0.43 at 5.3 eV.", "Light of 589 nm lies above the direct gap, so the index there is the real part of a complex one, which we haven't tested and which can change fast with the wavelength. The mean index doesn't rise from 656 nm to 486, where it is 3.45 and 1.55, so it has no Abbe number.", "The mean indices, the absorption, its onsets and the efficiency are from n and k averaged over the three principal polarisations, whose permittivities are the eigenvalues of the complex tensor. The electronic permittivity is the mean of those eigenvalues in the static limit, and so needn't be the mean index squared. At 589 nm the three polarisations have indices of 2.51, 3.51 and 3.51, and coefficients 4πk/λ of 0.07, 54 and 54 per μm. Where the polarisations differ much, a real film or powder can be far from their mean, depending on its grains' size and orientation.", "Sunlight (AM1.5G) offers 24.2 mA/cm² above the band gap of 1.65 eV, of which a film 500 nm thick on a mirror, with no reflection at its front, absorbs 20.8 by direct transitions. With only the radiative loss of a perfect absorber with that gap, a film's efficiency would be 25.7%.", "The onsets share the error of HSE06's gap. In our one test on a compound with trivalent Cu, Ag or Au, the mixed-valent AgO, HSE06's gap was a few tenths of an eV narrower than the measured one. But that measurement is probably of its wider, direct gap, so the test may show no error. HSE06 often overstates other metals' gaps between d levels.", "The remaining notes are on the crystal's structure and ground state.", "The crystal's relaxation moved far from the starting structure.", "The crystal's relaxation began in space group C2/m with 10 atoms in the primitive cell, and ended within 0.03 Å of the higher symmetry of space group I4/mmm."]}, "run_times": {"this_property": ["HSE06 single point with band energies (10 atoms, 60 k-points, bands at 8 k-points): 33 s on 16 vCPUs (Intel Xeon).", "r²SCAN+rVV10 single point with independent-particle optics (10 atoms, 60 k-points, 96 bands, k·p interpolation between the k-points): 42 s on 4 vCPUs (Intel Xeon).", "r²SCAN+rVV10 single point with independent-particle optics (10 atoms, 60 k-points, 1 k-point for the optics, 17 empty bands): 24 s on 4 vCPUs (Intel Xeon).", "Together these used 13 vCPU-minutes."]}}